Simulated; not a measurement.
{"series": "The ions of ZrCl(NH2)ₙ, in the gas", "what_changes": "the number of NH2 ligands, n", "about": "These values are gathered from the members' own records, and the series may have further members that aren't given here. A pair of members is compared in the methods that have both. The methods disagree on it if two put it in opposite orders, each by more than any stated margin, and it's otherwise too close to tell if one is within that margin. Signs are counted likewise. A percentage is null where the mean size is within the margin. Agreement between methods doesn't show that they're right.", "quantities": [{"quantity": "the vertical ionisation energy, in eV", "methods_and_checks": ["Single points in PySCF, in a triple-zeta basis with diffuse functions (quadruple zeta for CCSD(T)), on ωB97X-D3(BJ) structures, with a shared spin–orbit shift and, unless the value is vertical, zero-point energy. A member may never have been made. The check that follows covers only the members that are marked as within it. On 24 measured vertical ionisation energies of transition metals' compounds (d⁰ and d¹⁰ halides and oxides, metallocenes and two carbonyls), ωB97M-V is off by a mean of 0.22 eV (2.3%), which passes the limit of 5% that was set beforehand, as do its trends."], "members": [{"member": "ZrCl", "note": "It's within the check. The doublet of ZrCl lies too close to its quartet to be sure of its spin.", "ωB97M-V": 6.63, "PBE0-D3(BJ)": 6.76, "r²SCAN-D4": 6.79, "B2GP-PLYP-D3(BJ)": 6.58, "CCSD(T)": 6.61}, {"member": "ZrCl(NH2)", "note": "The singlet of ZrCl(NH2) lies too close to its triplet to be sure of its spin.", "ωB97M-V": 6.68, "PBE0-D3(BJ)": 6.81, "r²SCAN-D4": 6.85, "B2GP-PLYP-D3(BJ)": 6.77, "CCSD(T)": 6.83}, {"member": "ZrCl(NH2)2", "ωB97M-V": 6.52, "PBE0-D3(BJ)": 6.53, "r²SCAN-D4": 6.5, "B2GP-PLYP-D3(BJ)": 6.49, "CCSD(T)": 6.55}, {"member": "ZrCl(NH2)3", "ωB97M-V": 9.64, "PBE0-D3(BJ)": 9.14, "r²SCAN-D4": 8.85, "B2GP-PLYP-D3(BJ)": 9.59, "CCSD(T)": 9.67}], "agreement": {"margin": 0.05, "all methods": {"on_each_member's_sign": {"agree": 4, "disagree": 0}, "on_each_pair's_order": {"agree": 5, "disagree": 0, "too_close_to_tell": 1}}, "PBE0-D3(BJ) against ωB97M-V": {"on_each_member's_sign": {"agree": 4, "disagree": 0}, "on_each_pair's_order": {"agree": 5, "disagree": 0, "too_close_to_tell": 1}, "mean_difference": -0.0575, "mean_absolute_difference_as_percent_of_the_mean_size": 2.6, "mean_absolute_difference_in_changes_between_members_as_percent_of_their_mean_size": 21.4}, "r²SCAN-D4 against ωB97M-V": {"on_each_member's_sign": {"agree": 4, "disagree": 0}, "on_each_pair's_order": {"agree": 5, "disagree": 0, "too_close_to_tell": 1}, "mean_difference": -0.12, "mean_absolute_difference_as_percent_of_the_mean_size": 3.9, "mean_absolute_difference_in_changes_between_members_as_percent_of_their_mean_size": 32.5}, "B2GP-PLYP-D3(BJ) against ωB97M-V": {"on_each_member's_sign": {"agree": 4, "disagree": 0}, "on_each_pair's_order": {"agree": 5, "disagree": 0, "too_close_to_tell": 1}, "mean_difference": -0.01, "mean_absolute_difference_as_percent_of_the_mean_size": 0.7, "mean_absolute_difference_in_changes_between_members_as_percent_of_their_mean_size": 4.7}, "CCSD(T) against ωB97M-V": {"on_each_member's_sign": {"agree": 4, "disagree": 0}, "on_each_pair's_order": {"agree": 5, "disagree": 0, "too_close_to_tell": 1}, "mean_difference": 0.0475, "mean_absolute_difference_as_percent_of_the_mean_size": 0.8, "mean_absolute_difference_in_changes_between_members_as_percent_of_their_mean_size": 5.4}}}, {"quantity": "the adiabatic ionisation energy, in eV", "methods_and_checks": ["Single points in PySCF, in a triple-zeta basis with diffuse functions (quadruple zeta for CCSD(T)), on ωB97X-D3(BJ) structures, with a shared spin–orbit shift and, unless the value is vertical, zero-point energy. A member may never have been made. Each ion has the lowest form that any start reached. Other isomers weren't searched for, and may lie lower. The check that follows covers only the members that are marked as within it. On 23 measured adiabatic ionisation energies of transition metals' compounds (small oxides, carbonyls, Cp compounds and three monofluorides), ωB97M-V is off by a mean of 0.22 eV (2.9%), which passes the limit of 5% that was set beforehand, as do its trends."], "members": [{"member": "ZrCl", "note": "The doublet of ZrCl lies too close to its quartet to be sure of its spin.", "ωB97M-V": 6.52, "PBE0-D3(BJ)": 6.62, "r²SCAN-D4": 6.67, "B2GP-PLYP-D3(BJ)": 6.46, "CCSD(T)": 6.48}, {"member": "ZrCl(NH2)", "note": "The singlet of ZrCl(NH2) lies too close to its triplet to be sure of its spin.", "ωB97M-V": 6.5, "PBE0-D3(BJ)": 6.54, "r²SCAN-D4": 6.53, "B2GP-PLYP-D3(BJ)": 6.54, "CCSD(T)": 6.57}, {"member": "ZrCl(NH2)2", "ωB97M-V": 6.42, "PBE0-D3(BJ)": 6.41, "r²SCAN-D4": 6.41, "B2GP-PLYP-D3(BJ)": 6.41, "CCSD(T)": 6.48}, {"member": "ZrCl(NH2)3", "ωB97M-V": 8.68, "PBE0-D3(BJ)": 8.47, "r²SCAN-D4": 8.35, "B2GP-PLYP-D3(BJ)": 8.62, "CCSD(T)": 8.7}], "agreement": {"margin": 0.05, "all methods": {"on_each_member's_sign": {"agree": 4, "disagree": 0}, "on_each_pair's_order": {"agree": 4, "disagree": 1, "too_close_to_tell": 1}}, "PBE0-D3(BJ) against ωB97M-V": {"on_each_member's_sign": {"agree": 4, "disagree": 0}, "on_each_pair's_order": {"agree": 5, "disagree": 0, "too_close_to_tell": 1}, "mean_difference": -0.02, "mean_absolute_difference_as_percent_of_the_mean_size": 1.3, "mean_absolute_difference_in_changes_between_members_as_percent_of_their_mean_size": 14.4}, "r²SCAN-D4 against ωB97M-V": {"on_each_member's_sign": {"agree": 4, "disagree": 0}, "on_each_pair's_order": {"agree": 5, "disagree": 0, "too_close_to_tell": 1}, "mean_difference": -0.04, "mean_absolute_difference_as_percent_of_the_mean_size": 1.8, "mean_absolute_difference_in_changes_between_members_as_percent_of_their_mean_size": 21.8}, "B2GP-PLYP-D3(BJ) against ωB97M-V": {"on_each_member's_sign": {"agree": 4, "disagree": 0}, "on_each_pair's_order": {"agree": 4, "disagree": 0, "too_close_to_tell": 2}, "mean_difference": -0.0225, "mean_absolute_difference_as_percent_of_the_mean_size": 0.6, "mean_absolute_difference_in_changes_between_members_as_percent_of_their_mean_size": 5.1}, "CCSD(T) against ωB97M-V": {"on_each_member's_sign": {"agree": 4, "disagree": 0}, "on_each_pair's_order": {"agree": 4, "disagree": 0, "too_close_to_tell": 2}, "mean_difference": 0.0275, "mean_absolute_difference_as_percent_of_the_mean_size": 0.7, "mean_absolute_difference_in_changes_between_members_as_percent_of_their_mean_size": 5.4}}}, {"quantity": "the adiabatic electron affinity, in eV", "methods_and_checks": ["Single points in PySCF, in a triple-zeta basis with diffuse functions (quadruple zeta for CCSD(T)), on ωB97X-D3(BJ) structures, with a shared spin–orbit shift and, unless the value is vertical, zero-point energy. A member may never have been made. Each ion has the lowest form that any start reached. Other isomers weren't searched for, and may lie lower. The check that follows covers only the members that are marked as within it. On 36 measured adiabatic electron affinities of transition metals' compounds (mostly oxides and carbonyls, with only two halides), ωB97M-V is off by a mean of 0.20 eV (9.8%), which passes the limit of 12% that was set beforehand, as do its trends."], "members": [{"member": "ZrCl", "note": "The doublet of ZrCl lies too close to its quartet to be sure of its spin. In the reference determinant of B2GP-PLYP-D3(BJ), ZrCl⁻ is a mixture of spins (⟨S²⟩ is 2.22, against 2.00 for a pure triplet), which makes B2GP-PLYP-D3(BJ) less sure.", "ωB97M-V": 1.13, "PBE0-D3(BJ)": 0.95, "r²SCAN-D4": 0.9, "B2GP-PLYP-D3(BJ)": 1.08, "CCSD(T)": 1.3}, {"member": "ZrCl(NH2)", "note": "The singlet of ZrCl(NH2) lies too close to its triplet to be sure of its spin.", "ωB97M-V": 1.03, "PBE0-D3(BJ)": 0.81, "r²SCAN-D4": 0.71, "B2GP-PLYP-D3(BJ)": 0.97, "CCSD(T)": 1.13}, {"member": "ZrCl(NH2)2", "ωB97M-V": 0.47, "PBE0-D3(BJ)": 0.35, "r²SCAN-D4": 0.3, "B2GP-PLYP-D3(BJ)": 0.53, "CCSD(T)": 0.64}, {"member": "ZrCl(NH2)3", "note": "In ωB97M-V the anion lies above the neutral and a free electron, so it's at best metastable.", "ωB97M-V": -0.09, "PBE0-D3(BJ)": -0.16, "r²SCAN-D4": -0.11, "B2GP-PLYP-D3(BJ)": -0.15, "CCSD(T)": -0.06}], "agreement": {"margin": 0.05, "all methods": {"on_each_member's_sign": {"agree": 4, "disagree": 0}, "on_each_pair's_order": {"agree": 6, "disagree": 0}}, "PBE0-D3(BJ) against ωB97M-V": {"on_each_member's_sign": {"agree": 4, "disagree": 0}, "on_each_pair's_order": {"agree": 6, "disagree": 0}, "mean_difference": -0.147, "mean_absolute_difference_as_percent_of_the_mean_size": 21.7, "mean_absolute_difference_in_changes_between_members_as_percent_of_their_mean_size": 12.1}, "r²SCAN-D4 against ωB97M-V": {"on_each_member's_sign": {"agree": 4, "disagree": 0}, "on_each_pair's_order": {"agree": 6, "disagree": 0}, "mean_difference": -0.185, "mean_absolute_difference_as_percent_of_the_mean_size": 27.2, "mean_absolute_difference_in_changes_between_members_as_percent_of_their_mean_size": 22.7}, "B2GP-PLYP-D3(BJ) against ωB97M-V": {"on_each_member's_sign": {"agree": 4, "disagree": 0}, "on_each_pair's_order": {"agree": 6, "disagree": 0}, "mean_difference": -0.0275, "mean_absolute_difference_as_percent_of_the_mean_size": 8.5, "mean_absolute_difference_in_changes_between_members_as_percent_of_their_mean_size": 8.8}, "CCSD(T) against ωB97M-V": {"on_each_member's_sign": {"agree": 4, "disagree": 0}, "on_each_pair's_order": {"agree": 6, "disagree": 0}, "mean_difference": 0.118, "mean_absolute_difference_as_percent_of_the_mean_size": 17.3, "mean_absolute_difference_in_changes_between_members_as_percent_of_their_mean_size": 11.6}}}, {"quantity": "the peak of the total cross section for ionisation by electrons, in Å²", "methods_and_checks": ["The binary-encounter-Bethe (BEB) model, on PySCF's Hartree–Fock orbitals with its threshold moved to DFT's ionisation energy, or on G₀W₀'s levels from ωB97X-D3(BJ). Both have core potentials beyond Ne. On 1 measured peak cross section of a transition metal's compound, BEB on Hartree–Fock's levels is off by 0.30 Å² (2.0%), but that is too few to judge."], "members": [{"member": "ZrCl", "note": "The doublet of ZrCl lies too close to its quartet to be sure of its spin.", "BEB on Hartree–Fock's levels": 10.3, "BEB on G₀W₀'s levels": 10.7}, {"member": "ZrCl(NH2)", "note": "The singlet of ZrCl(NH2) lies too close to its triplet to be sure of its spin.", "BEB on Hartree–Fock's levels": 11.0, "BEB on G₀W₀'s levels": 12.5}, {"member": "ZrCl(NH2)2", "BEB on Hartree–Fock's levels": 13.0, "BEB on G₀W₀'s levels": 14.7}, {"member": "ZrCl(NH2)3", "BEB on Hartree–Fock's levels": 14.9, "BEB on G₀W₀'s levels": 17.1}], "agreement": {"BEB on G₀W₀'s levels against BEB on Hartree–Fock's levels": {"on_each_member's_sign": {"agree": 4, "disagree": 0}, "on_each_pair's_order": {"agree": 6, "disagree": 0}, "mean_difference": 1.45, "mean_absolute_difference_as_percent_of_the_mean_size": 11.8, "mean_absolute_difference_in_changes_between_members_as_percent_of_their_mean_size": 35.4}}}, {"quantity": "the mean static electronic polarisability, in Å³", "methods_and_checks": ["ωB97M-V without its VV10 term, in PySCF, with all electrons in x2c-TZVPPall and diffuse functions. The polarisability is the electronic part alone, from the dipole in small static fields. The check that follows covers only the members that are marked as within it. On 16 measured polarisabilities (of hydrides, halides, three metallocenes and OsO4), ωB97M-V is off by a mean of 0.31 Å³ (3.6%), which passes the limit of 6% that was set beforehand, as do its trends."], "members": [{"member": "ZrCl", "note": "The doublet of ZrCl lies too close to its quartet to be sure of its spin.", "ωB97M-V": 17.8}, {"member": "ZrCl(NH2)", "note": "The singlet of ZrCl(NH2) lies too close to its triplet to be sure of its spin.", "ωB97M-V": 14.7}, {"member": "ZrCl(NH2)2", "ωB97M-V": 12.5}, {"member": "ZrCl(NH2)3", "ωB97M-V": 12.7}]}]}